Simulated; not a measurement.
{"formula": "BaCu2MnBr8", "space_group": "C2/m", "property": "band gap", "method": {"name": "HSE06, without phonons or spin–orbit coupling", "program": "dft", "known_error": "In our tests on 44 magnetic insulators of 3d metals, HSE06 missed the measured gap, mostly an edge of absorption, by 0.7 eV on average, and was usually too wide."}, "notes": ["The least direct gap is taken within one spin.", "HSE06's band edges were sought on its k-mesh, at points where the ground state's bands lie at or near their edges, and where its own levels pointed to a narrower gap. So a place that symmetry doesn't fix is usually taken from those bands, and is only rough.", "HSE06 can hold up moments and open a false gap in a compound that is really a metal, as many with one d electron or a mixed valence are.", "Coordinates of k are in the reciprocal axes of the conventional cell.", "The remaining notes are on the crystal's structure and ground state.", "r²SCAN binds monovalent Cu in halides too weakly against divalent Cu and the metal, by 0.3 to 0.5 eV for each Cu atom in our tests against measurement. So it makes the real CuCl, CuBr and CuI unstable, and halides with less Cu too stable.", "r²SCAN+U+rVV10 can choose the wrong magnetic order, or give one to a crystal that really has none."], "caution": "The crystal's structure or ground state is in some doubt; see the notes after the results.", "values": {"band_gap_eV": 1.03, "gap_type": "indirect", "valence_top_at": "near k = (0, 0.71, 0)", "conduction_bottom_at": "zone-boundary point k = (0, 0, 0.5)", "least_direct_gap_eV": 1.09, "least_direct_gap_at": "zone-boundary point k = (0, 0, 0.5)", "sizes_of_the_largest_moments_within_atomic_spheres_μB": {"Mn": 4.45, "Cu": 0.58}}, "structure": {"cell": {"a": 9.963, "b": 7.622, "c": 9.429, "beta": 91.65}, "sites": [["Ba", "2a", 0, 0, 0], ["Cu", "4i", 0.358, 0, 0.7264], ["Mn", "2c", 0, 0, 0.5], ["Br", "4i", 0.259, 0, 0.5], ["Br", "4i", 0.3211, 0, 0.9705], ["Br", "8j", -0.0005, 0.2368, 0.711]], "relaxed_in": "r²SCAN+U+rVV10 (U = 1.7 eV on Mn)", "starting_structure": "a calculated one from the Alexandria database"}, "ground_state": {"method": "r²SCAN+U+rVV10", "program": "dft", "energy_above_hull_meV_per_atom": 103, "band_gap_eV": 0.0, "magnetic_order": "ferrimagnetic", "kind_of_order_is_decided_in_this_method": false}, "notes_on_the_results": {"notes": ["Both edges belong to the majority spin.", "The structure was relaxed as a metal's, since r²SCAN+U+rVV10 leaves it no gap.", "The remaining notes are on the crystal's structure and ground state.", "The magnetic order is undecided, since the lowest states are too close to rank with confidence.", "The crystal comes out as a metal with its U, which suits insulators: a U favours moments, and an order of charges or orbitals that would open a gap can be missed."]}, "run_times": {"this_property": ["HSE06 single point with band energies, 2 runs (12 atoms, 48 k-points, spin-polarised): 42 s (bands at 7 k-points) and 74 s (bands at 5 k-points) on 16 vCPUs."]}}